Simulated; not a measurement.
{"formula": "CaGeF6", "space_group": "Fm-3m", "property": "large polarons", "method": {"name": "r²SCAN, by Fröhlich's model and Feynman's solution of it, from the band masses, the Born charges and the vibrations at Γ", "program": "dft", "known_error": "In our tests on six simple semiconductors and halides, the electrons' coupling lay within 20% of the value that follows from measurements in five (listed by Devreese, arXiv:cond-mat/0004497) and was half of it in CuCl (whose measured phonon we took from memory), and holes, edges of d or f bands and compounds of Pb, Bi or Po weren't tested."}, "notes": ["Masses are in electron masses, at the polar phonons' energy from each band edge, and α is the Fröhlich coupling. The model leaves out short-range forces, which can trap a carrier whatever its α.", "The remaining notes are on the crystal's structure and ground state.", "The gap of a halide in r²SCAN is typically 25 to 35% too narrow, by our tests."], "caution": "Some of these results are doubtful; see the notes after them.", "values": {"electron_frohlich_coupling": null, "electron_polaron_binding_meV": null, "electron_polaron_mass_m_e": null, "hole_frohlich_coupling": null, "hole_polaron_binding_meV": null, "hole_polaron_mass_m_e": null, "mean_longitudinal_polar_phonon_meV": null}, "structure": {"cell": {"a": 8.081}, "sites": [["Ca", "4a", 0, 0, 0], ["Ge", "4b", 0.5, 0.5, 0.5], ["F", "24e", 0.2776, 0, 0]], "relaxed_in": "r²SCAN", "starting_structure": "a calculated one from the Open Quantum Materials Database"}, "ground_state": {"method": "r²SCAN", "program": "dft", "energy_above_hull_meV_per_atom": 7, "magnetic_order": "none"}, "notes_on_the_results": {"notes": ["A vibration at Γ is imaginary, at 36i cm⁻¹, so the crystal would distort. That vibration's kinetic energy is 100% F.", "ε∞ is 1.84. What follows is for the undistorted crystal, and leaves out any vibration that stays imaginary with the long wave's own field. By the others, 1/ε∞ − 1/ε₀, as a mean over directions, is 0.317. The longitudinal polar modes that screen most lie between 37 and 86 meV. Of all this, only ε∞ counts as a value.", "Electrons, at Γ: the conductivity mass is 0.67, and α uses ⟨√m⟩² = 0.67. Summed over the polar modes, α is 4.22, and with a mean phonon of 54 meV the length √(ħ/2mω) is 10.2 Å. The polaron is bound by 242 meV, and its mass is 1.9. None of these numbers for the electrons counts as a value, since the crystal would distort.", "Holes, at Γ: the conductivity mass is 5.5, and α uses ⟨√m⟩² = 6.8, over 3 bands. Summed over the polar modes, α is 13.45, and with a mean phonon of 54 meV the length √(ħ/2mω) is 3.2 Å. The polaron is bound by 1190 meV, and its mass is 4000. The bands' mixing, which is left out, would make the polaron heavier. By direction and band, the masses run from about 3.1 to 81 or more, so one mass stands for them only roughly. The polaron's binding and mass are unsure, since so strongly coupled a carrier may well trap itself and hop, which a large polaron's model doesn't describe. None of these numbers for the holes counts as a value, since the crystal would distort.", "The remaining notes are on the crystal's structure and ground state.", "The crystal lies 7 meV per atom above another structure of this formula, one built by analogy with a form of CaSnF₆, in space group R-3."]}, "run_times": {"this_property": ["r²SCAN DFPT Γ-point phonons, permittivity and Born charges with their ground state (8 atoms, 4×4×4 k-mesh, further k-points of its own for the field's response): 28 s on 4 vCPUs (Intel Xeon).", "r²SCAN single point with band energies (8 atoms, 4×4×4 k-mesh, bands at 49 k-points): 7 s on 4 vCPUs (Intel Xeon).", "Together these used 2.3 vCPU-minutes."]}}